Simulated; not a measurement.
{"formula": "MgPd7Te2", "space_group": "I4/mmm", "property": "Bader charges", "method": {"name": "r²SCAN, with Bader's analysis of the density", "program": "our DFT code", "known_error": "In our tests on over 100 crystals, our DFT code's and VASP's mean charges of an element differed by 0.01 e in the median, and by about 0.3 e at most, in perchlorates, where our DFT code's match a calculation with all the electrons."}, "notes": ["Sites are numbered by element in the order of the structure's list, and are given only where an element's atoms differ by 0.05 e or more.", "A Bader charge is not an oxidation state: in a salt it's usually smaller, and in an alloy it also counts how the atoms share the space.", "Our own script averages the atoms' charges, and gives any maximum of the density on a bond between two like atoms of a non-metal or metalloid to those atoms.", "Electrons between the atoms, as in an electride, count as an atom's unless the density has a maximum there.", "The values leave out spin–orbit coupling."], "structure": {"cell": {"a": 4.007, "c": 22.257}, "sites": [["Mg", "2a", 0, 0, 0], ["Pd", "2b", 0, 0, 0.5], ["Pd", "4d", 0, 0.5, 0.25], ["Pd", "8g", 0, 0.5, 0.0866], ["Te", "4e", 0, 0, 0.3343]], "relaxed_in": "r²SCAN", "starting_structure": "a calculated one from the Alexandria database"}, "values": {"mean_charges_e": {"Mg": 1.61, "Pd": -0.31, "Te": 0.28}, "charges_of_unlike_sites_e": {"Pd1": -0.53, "Pd2": -0.11, "Pd3": -0.35}, "mean_basin_volumes_Å3": {"Mg": 5.4, "Pd": 18.6, "Te": 21.5}}, "ground_state": {"method": "r²SCAN", "program": "our DFT code", "energy_above_hull_meV_per_atom": 44, "magnetic_order": "none"}, "run_times": {"this_property": ["Our DFT code, r²SCAN single point with Bader charges (10 atoms, 576 k-points): 26 s on 4 vCPUs (AMD EPYC)."]}}